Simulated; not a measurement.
{"formula": "CdInPS", "space_group": "R3m", "property": "electric field gradients and quadrupole couplings", "method": {"name": "r²SCAN+rVV10", "program": "dft", "known_error": "In our tests on 74 crystals, 83 quadrupole couplings of various elements lay typically 10% from the measured ones, and within 25% four times in five, though small ones can be far off."}, "notes": ["The gradients are for atoms at rest. Vzz is the tensor's principal value of largest size. A coupling is the size of eQVzz/h, for the isotope's tabulated quadrupole moment Q (Stone, IAEA, INDC(NDS)-0833, 2021).", "Spin–orbit coupling is left out, which can move the gradients at and beside In. In our tests it moved some heavy elements' by next to nothing, and Bi's in Bi₂Se₃ by over half.", "The remaining notes are on the crystal's structure and ground state.", "The gap in r²SCAN+rVV10 is typically 20 to 30% too narrow, by our tests."], "structure": {"cell": {"a": 4.146, "c": 20.379}, "sites": [["Cd", "3a", 0, 0, 0], ["In", "3a", 0, 0, 0.4965], ["P", "3a", 0, 0, 0.1241], ["S", "3a", 0, 0, 0.6206]], "relaxed_in": "r²SCAN+rVV10", "starting_structure": "a calculated one, made by putting other elements into a structure from the Materials Project or the Crystallography Open Database and relaxing it with the learned potential PET-OMat"}, "values": {"sites": {"Cd": {"Vzz_1e21_V_per_m2": -6.59, "asymmetry": 0.0}, "In": {"Vzz_1e21_V_per_m2": 9.56, "asymmetry": 0.0, "Vzz_axis": "along c (towards a neighbouring S)", "isotope": "115In", "quadrupole_coupling_size_MHz": 178, "highest_NQR_line_MHz": 29.7}, "P": {"Vzz_1e21_V_per_m2": -1.54, "asymmetry": 0.0}, "S": {"Vzz_1e21_V_per_m2": 2.47, "asymmetry": 0.0, "isotope": "33S", "quadrupole_coupling_size_MHz": 4.14, "highest_NQR_line_MHz": 2.07}}}, "ground_state": {"method": "r²SCAN+rVV10", "program": "dft", "energy_above_hull_meV_per_atom": 12, "magnetic_order": "none"}, "notes_on_the_results": {"notes": ["By Löwdin's projections, In's p orbital along the axis of Vzz holds 0.51 electrons, and the two across it 0.58 each on average. These counts move charge from anions to cations, so they compare only between sites with like neighbours, and to about 0.03 electron. So small an imbalance says little about the gradient."]}, "run_times": {"this_property": ["r²SCAN+rVV10 single point with electric field gradients (4 atoms, 392 k-points): 7 s on 4 vCPUs (AMD EPYC).", "r²SCAN+rVV10 single point (4 atoms, 392 k-points): 7 s on 4 vCPUs (AMD EPYC).", "Together these used 56 vCPU-seconds."]}}